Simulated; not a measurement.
{"formula": "RhIr3", "space_group": "Cmmm", "property": "Bader charges", "method": {"name": "r²SCAN, with Bader's analysis of the density", "program": "our DFT code", "known_error": "In our tests on over 100 crystals, our DFT code's and VASP's mean charges of an element differed by 0.01 e in the median, and by about 0.3 e at most, in perchlorates, where our DFT code's match a calculation with all the electrons."}, "notes": ["A Bader charge is not an oxidation state: in a salt it's usually smaller, and in an alloy it also counts how the atoms share the space.", "Our own script averages the atoms' charges, and gives any maximum of the density on a bond between two like atoms of a non-metal or metalloid to those atoms.", "Electrons between the atoms, as in an electride, count as an atom's unless the density has a maximum there.", "The values leave out spin–orbit coupling."], "structure": {"cell": {"a": 5.417, "b": 7.669, "c": 2.71}, "sites": [["Rh", "2a", 0, 0, 0], ["Ir", "2b", 0.5, 0, 0], ["Ir", "4f", 0.25, 0.25, 0.5]], "relaxed_in": "r²SCAN", "starting_structure": "a calculated one from the Alexandria database"}, "values": {"mean_charges_e": {"Rh": 0.15, "Ir": -0.05}, "mean_basin_volumes_Å3": {"Rh": 12.8, "Ir": 14.5}}, "ground_state": {"method": "r²SCAN", "program": "our DFT code", "energy_above_hull_meV_per_atom": 5, "magnetic_order": "none"}, "run_times": {"this_property": ["Our DFT code, r²SCAN single point with Bader charges (4 atoms, 3,456 k-points): 41 s on 4 vCPUs (Intel Xeon)."]}}